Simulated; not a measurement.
{"formula": "Sr2GaNbO6", "space_group": "I4/m", "property": "point defect", "of": {"defect": "Mg on Ga's site"}, "method": {"name": "r²SCAN supercell at one k-point, searched from several starting structures in PBEsol, relaxed in VASP, given its energies by single points in our DFT code, corrected for its size, and set against HSE06's band edges", "program": "VASP 6.6.1 for the supercells' structures, with our DFT code for their energies, our DFT code for the band edges and the permittivity, and pydefect 0.10.1 for the correction", "known_error": "Twenty-four acceptors' levels were 0.26 eV from measured ones on average, and mostly too deep, and localised holes were up to 0.8 eV too deep; formation energies were 0.5 eV off for Schottky and Frenkel pairs, nearly all in halides, and a like calculation of neutral oxygen vacancies was 0.8 eV off. All those tests but the oxygen vacancies' had VASP's energies for the supercells, and not our DFT code's. The cells weren't relaxed again in our DFT code, which would usually change the energies only slightly."}, "notes": ["Charges from +1 to −1 were calculated, in a supercell of 60 atoms whose images lie 9.6 Å apart. There, at one mean-value k-point, away from Γ, VASP relaxed ten defect structures with PBEsol, and then, with r²SCAN, the best at each charge that the defect held. A relaxation stops, often at its first step in the second functional, once it is predicted to gain under 4 meV more in the first or 8 meV in the second, and that gain is counted. One that runs out of steps may have up to 50 meV left. The size correction (after Kumagai and Oba) uses a static permittivity of 28 to 31 by axis.", "This Mg has no valence electron left to give once the defect's charge is −1, so at +1 the further holes are on the host's atoms. Only the nearest neighbours are listed, so longer bonds may be left out. In such a compound of Nb, HSE06's gap may be too wide as well as too narrow, and the levels' depths err with it. The edges' error also passes into the formation energies of charged states, and of those with a shallow or localised carrier.", "The remaining notes are on the crystal's structure and ground state.", "In a wide-gap oxide of Ti, V, Nb, Ta, Mo or W, the gap in r²SCAN is typically 0 to 15% below the measured edge of absorption, by our tests."], "caution": "Some of these results are doubtful; see the notes after them.", "values": {"host_band_gap_eV": 4.96, "stable_charges": [1, 0, -1], "transition_levels": [{"charges": "+1/0", "above_valence_band_eV": null, "below_conduction_band_eV": null}, {"charges": "0/-1", "above_valence_band_eV": null, "below_conduction_band_eV": null}], "formation_energy_with_fermi_level_at_valence_band_top_eV": {"+1": null, "0": null, "-1": 2.09}, "formation_energy_with_fermi_level_in_mid_gap_eV": -0.39, "growth_for_these_energies": {"favours_the_defect": "most", "chemical_potentials_from_elements_at_0_K_eV": {"Mg": -5.01, "Ga": -4.01}, "in_equilibrium_with": ["O₂ gas at 1000 K and 1 bar", "solid Sr₃Ga₄O₉ from the Materials Project", "solid Sr₄GaNbO₈ (structure by analogy)", "solid Sr₃MgNb₂O₉ from our own calculations"]}, "unpaired_electrons": {"+1": null, "0": 1, "-1": 0}}, "structure": {"cell": {"a": 5.562, "c": 7.929}, "sites": [["Sr", "4d", 0, 0.5, 0.25], ["Ga", "2a", 0, 0, 0], ["Nb", "2b", 0, 0, 0.5], ["O", "4e", 0, 0, 0.2501], ["O", "8h", 0.2218, 0.2779, 0]], "relaxed_in": "r²SCAN", "starting_structure": "a calculated one from the Materials Cloud three-dimensional crystals database, as copied in the data set Massive Atomic Diversity"}, "ground_state": {"method": "r²SCAN", "program": "our DFT code", "energy_above_hull_meV_per_atom": 0, "magnetic_order": "none"}, "notes_on_the_results": {"notes": ["Aligned by the mean electrostatic potential, HSE06's valence-band top lies 0.75 eV below r²SCAN's, and its conduction-band bottom 0.35 eV above r²SCAN's, whose gap is 3.86 eV with the supercell's settings. Unless it is said below, a deep level stays put while those edges move, so its depth changes by that edge's shift.", "The formation energies and levels are from single points in our DFT code with r²SCAN, at the same k-point, on the structures that VASP relaxed: the perfect cell's and the defect's at charges of +1 and −1, and also as the trapped hole distorts it. The elements' energies are our DFT code's too, as the chemical potentials are. The structures, the spins, the orbitals that decide which states count and the relaxation that follows a capture are VASP's. So are r²SCAN's own gap and band edges above, and the energy by which the perfect crystal traps a carrier, which therefore compares only roughly with the energies here.", "At a charge of −1, it has 6 O at 2.02 Å, where Ga had 6 O at 1.98 Å. At a charge of +1, it has 6 O at 1.92 to 2.03 Å, where Ga had 6 O at 1.98 Å, and one O atom has moved 1.1 Å off its site, and two O have formed a bond of 1.53 Å. At a charge of 0 the defect has the localised hole. 65% of its orbital is on one O, with 11% on another O nearby. The first O's bond to Nb, of 1.94 Å, lengthens by 0.17 Å, its bond to Mg, of 2.02 Å, hardly changes, and its 4 bonds to Sr, of 2.52 to 3.05 Å, change by between −0.01 and +0.08 Å.", "The following capture's numbers are only for information, and aren't settled, since the energy of one of its two charges isn't. At a charge of 0 the defect can capture an electron from the conduction-band bottom, which frees 4.40 eV. The atoms then move, by 2.5 amu^½ Å in mass-weighted distance, and give 1.14 eV to phonons, so the emission peaks at 3.26 eV. Of that relaxation, 0.40 eV is the correction for the cell's size, mostly for the ions' polarisation beyond it. The motion and its forces are only those within the cell. By the forces that set off that motion, the phonons' mean energy is 55 meV, and so the Huang–Rhys factor is 21. That makes the band 0.59 eV wide at half its height in the cold, and 0.67 eV at 300 K. The two states' parabolas cross 2.3 eV up, which is the classical barrier to capture without light. Any error in HSE06's gap passes into these energies.", "A hole traps itself beside it by 0.52 eV, and in the perfect crystal by 0.39 eV, both by VASP, so the defect hardly binds it, and the energy and levels at a charge of 0 aren't counted.", "These numbers aren't settled, and are only for information. With the Fermi level at the valence-band top, the formation energy came out at 1.54 eV at a charge of 0. A localised carrier's energy is from an orbital of the distorted cell without it, and moves with its band edge from r²SCAN to HSE06.", "O₂ is taken as no richer than at 1000 K and 1 bar, and all else is at 0 K. With the Fermi level less than 2.86 eV below the conduction-band bottom its energy is below zero, so it would form until it had pushed the Fermi level back.", "With two or more holes, this defect may have a lower structure than the search found, since two O atoms can then bond, and not every pair was tried. So the values that this is likeliest to change aren't given, and the others are for the structures that were found.", "At one or more charges, the potentials at the distant atoms, on which the correction for the supercell's size is aligned, disagree among themselves. So that correction is unusually uncertain there, and the values that it's likeliest to spoil aren't given."]}, "run_times": {"this_property": ["Our DFT code, r²SCAN single point, 5 runs: from 7 s (10 atoms, 4×4×4 k-mesh) to 21 s (60 atoms, 1 k-point, charged cell) on 4 vCPUs, summing to 88 s.", "Our DFT code, HSE06 single point with band energies (10 atoms, 4×4×4 k-mesh, bands at 4 k-points): 27 s on 16 vCPUs (AMD EPYC).", "Our DFT code, r²SCAN single point with band energies, 2 runs (10 atoms, 6×6×6 k-mesh): 6 s (bands at 16 k-points) and 10 s (bands at 4 k-points) on 4 vCPUs.", "Our DFT code, r²SCAN DFPT Γ-point phonons, permittivity and Born charges with their ground state (10 atoms, 4×4×4 k-mesh, further k-points of its own for the field's response): 14 s on 16 vCPUs (AMD EPYC).", "pydefect, finite-size charge corrections, 17 runs: 2 to 3 s each on 4 vCPUs (AMD EPYC), summing to 36 s.", "Its runs, timed or not, include those on the perfect crystal, and any on an element, but not those behind its hull of competing phases."]}}